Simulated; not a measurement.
{"title": "SiH₃* → SiH₃(g), at a surface Si atom on otherwise H-covered 3C-SiC(001)-2×1", "sort": "desorption of a radical", "process": "epitaxy on 3C-SiC from the vapour, or its doping, pretreatment or contamination", "equation": "SiH₃* → SiH₃(g)", "surface": "H-covered 3C-SiC(001)-2×1: rows of dimers, eight to a cell, on the face that ends in Si. Each dangling bond bears H, except at the reacting site. The site is the two atoms of one dimer (Si and Si), of which the first bears SiH₃ and the second H. The step takes place at the first of those two atoms. In the equation, * marks a group on the surface.", "series": [{"series": "desorption of a radical, as the reaction changes (crystal: 3C-SiC; face: (001)-2×1; cover of the other sites: H; other atom's group: H; at a surface Si atom)", "what_changes": "the reaction", "here": "SiH₃* → SiH₃(g)"}, {"series": "desorption of a radical, as the crystal changes (reaction: SiH₃* → SiH₃(g); face: (001)-2×1; cover of the other sites: H; other atom's group: H)", "what_changes": "the crystal", "here": "3C-SiC, at a surface Si atom"}], "method": {"slab": "The slab has 7 atomic layers, and was built at the bulk's r²SCAN+rVV10 lattice constants. Its lowest two layers are held, as is the underside's ending of H on dimers. The top's reconstruction and cover were chosen, and weren't tested against others. For this record DFT relaxed all but the 48 held atoms of the slab's 147 (Si₆₅C₄₈H₃₄), in a periodic cell of 12.31 by 12.31 Å at 90° (1.52 nm²) that is 22.5 Å high.", "dft": "Plane-wave PAW DFT in our DFT code, with a cutoff of 510 eV (around which the plane waves fade out), a 2×2 mesh of k-points shifted from Γ by 0.5 and 0.5 of a step, Gaussian smearing of 0.02 eV and a dipole correction. Each gas is one molecule in a box, at the same cutoff. Structures were converged on r²SCAN+rVV10's own forces, to 0.03 eV/Å unless a doubt says otherwise, by our optimiser, in which a learned potential only chooses the next point. Each energy is then a single point with a search for lower electronic states, magnetic ones included. The values in HSE06-D3(BJ), rev-vdW-DF2, RPBE and ωB97M-V are such single points on r²SCAN+rVV10's structures, and not those methods' own minima or saddles. RPBE has no dispersion term, so can put a state that dispersion binds, as it does a large adsorbed molecule, far too high.", "search": "Where a state's sites or forms were searched, that was done with the potential PET-MAD (PET-MAD-S 1.6, learned from r²SCAN without spin), with D3(BJ) added. DFT relaxed the lowest few, and its lowest is given, passing over any that were seen to have split or swapped atoms. A lower form may exist."}, "known_errors": ["Too few measurements were found to check this sort of step. Against the measured barrier to methyl's desorption from GaAs(001), whose face and coverage needn't be ours, r²SCAN+rVV10 was 0.37 eV too low (19% of its size). On the same structures the error was 0.26 eV (13%) in HSE06-D3(BJ), 0.36 eV (18%) in rev-vdW-DF2, 0.74 eV (38%) in RPBE.", "On our structures, mostly of non-metals, VASP's single points repeated 133 of r²SCAN+rVV10's barriers to 0.008 eV on average (1% of their mean size), and 159 reaction energies to 0.012 eV (1%). A finer k-mesh moved such values by under 0.01 eV on average (under 1%), and by 0.17 eV at most.", "Energies are electronic ones, extrapolated to no smearing, with no zero-point, thermal or entropy terms and no spin–orbit coupling. They hold for this slab and coverage, and the slab's size wasn't varied for this case."], "values": [{"quantity": "desorption energy", "definition": "The energy that it takes to break the Si–Si bond and carry the radical to the gas, with the surface relaxed before and after. No path between the two was calculated.", "eV": {"r²SCAN+rVV10": 2.97, "HSE06-D3(BJ)": 3.3, "rev-vdW-DF2": 3.0, "RPBE": 2.47, "ωB97M-V": 3.33}, "agreement": "The slab's 4 methods with dispersion agree on the sign, and span 0.36 eV, or 12% of r²SCAN+rVV10's value. RPBE, without dispersion, has the same sign as r²SCAN+rVV10."}], "states": {"about": "All of these are r²SCAN+rVV10's, unless a key names another method. An atom's number is its place in the cell, and a bonded neighbour is any atom within about 1.3 times the sum of the covalent radii, which at a saddle can be a mere contact. Bader's charges are left out where their basins were doubtful, and on a slab with covalent bonds between like atoms, where their signs can mislead. Löwdin's are on another scale, and are too positive by the electrons that their orbitals miss, as their mean shows. Atoms' moments are Hirshfeld's. A slab's gap and edges are those of the whole thin slab at its k-points, surface states and underside included, so they aren't the material's own. Those points omit Γ, so they can overstate even the slab's gap, and serve only to compare states. Where a molecule has no bound empty level, its LUMO is a state of its box. The dipole is the whole cell's, and is positive where its positive end is on top.", "each": [{"state": "the surface before", "formula": "Si₆₅C₄₈H₃₄", "forms_relaxed_by_dft": 2, "bonded_neighbours_Å": {"Si11": "C27 1.90, C23 1.90, Si144 2.37, Si12 2.39", "Si144": "H147 1.48, H145 1.48, H146 1.49, Si11 2.37"}, "loewdin_charges_e": {"Si11": 0.5, "Si144": 0.36, "mean of all atoms": 0.04}, "gap_eV": {"r²SCAN+rVV10": 2.49, "HSE06-D3(BJ)": 3.04}, "band_edges_from_the_vacuum_eV": {"r²SCAN+rVV10": {"highest_filled": -5.54, "lowest_empty": -3.05}, "HSE06-D3(BJ)": {"highest_filled": -5.87, "lowest_empty": -2.83}}, "dipole_e_Å": 0.1, "positions_Å": "Si11 6.50 6.16 13.83; Si12 8.89 6.16 13.78; C23 6.17 4.61 12.78; C27 6.17 7.70 12.77; Si144 5.81 6.16 16.09; H145 5.03 4.95 16.46; H146 7.05 6.16 16.91; H147 5.02 7.36 16.46"}, {"state": "the surface after", "formula": "Si₆₄C₄₈H₃₁", "forms_relaxed_by_dft": 2, "bonded_neighbours_Å": {"Si11": "C23 1.89, C27 1.89, Si12 2.39"}, "loewdin_charges_e": {"Si11": 0.49, "mean of all atoms": 0.04}, "moments_muB": {"cell": 1.0, "Si11": 0.58}, "gap_eV": {"r²SCAN+rVV10": 1.61, "HSE06-D3(BJ)": 2.01}, "band_edges_from_the_vacuum_eV": {"r²SCAN+rVV10": {"highest_filled": -5.09, "lowest_empty": -3.47}, "HSE06-D3(BJ)": {"highest_filled": -5.32, "lowest_empty": -3.32}}, "dipole_e_Å": 0.11, "positions_Å": "Si11 6.50 6.15 13.79; Si12 8.89 6.16 13.79; C23 6.17 4.61 12.76; C27 6.17 7.71 12.75"}, {"state": "SiH₃ in the gas", "formula": "SiH₃", "bonded_neighbours_Å": {"Si1": "H4 1.48, H2 1.48, H3 1.48"}, "loewdin_charges_e": {"Si1": 0.39, "mean of all atoms": 0.05}, "moments_muB": {"molecule": 1.0, "Si1": 0.86}, "homo_lumo_gap_eV": {"r²SCAN+rVV10": 2.72, "HSE06-D3(BJ)": 3.07}}]}, "run_times": ["relaxations with the learned potential PET-MAD and D3(BJ), 2 runs (143 to 147 atoms): 30 to 43 s each on 8 vCPUs (AMD EPYC).", "r²SCAN+rVV10 relaxation in our DFT code, with the learned potential PET-MAD choosing the steps, 4 runs (143 to 147 atoms): 124 to 427 s each on 16 vCPUs (AMD EPYC, Intel Xeon).", "r²SCAN+rVV10 single point in our DFT code, with a search for lower electronic states, 4 runs (143 to 147 atoms): 81 to 215 s each on 16 vCPUs (AMD EPYC, AMD EPYC 9755, Intel Xeon).", "rev-vdW-DF2 single point in our DFT code, with a search for lower electronic states, 2 runs (143 to 147 atoms): 119 to 154 s each on 16 vCPUs (AMD EPYC 9755, Intel Xeon).", "RPBE single point in our DFT code, with a search for lower electronic states, 2 runs (143 to 147 atoms): 109 to 135 s each on 16 vCPUs (AMD EPYC 9755).", "HSE06-D3(BJ) single point in our DFT code, with a search for lower electronic states (147 atoms): 19 s on one H100.", "ωB97M-V single point in our DFT code, with a search for lower electronic states (147 atoms): 63 s on one H100.", "HSE06-D3(BJ) single point in our DFT code, with a search for lower electronic states (143 atoms): 819 s on 16 vCPUs (AMD EPYC).", "ωB97M-V single point in our DFT code, with a search for lower electronic states (143 atoms): 2,572 s on 16 vCPUs (AMD EPYC).", "r²SCAN+rVV10 relaxation of a molecule in our DFT code, with the learned potential PET-MAD choosing the steps (4 atoms): 36 s on 8 vCPUs (AMD EPYC).", "r²SCAN+rVV10 single point of a molecule in our DFT code, with a search for lower electronic states (4 atoms): 18 s on 8 vCPUs (AMD EPYC).", "rev-vdW-DF2 single point of a molecule in our DFT code, with a search for lower electronic states (4 atoms): 13 s on 8 vCPUs (AMD EPYC).", "RPBE single point of a molecule in our DFT code, with a search for lower electronic states (4 atoms): 8 s on 8 vCPUs (AMD EPYC).", "HSE06-D3(BJ) single point of a molecule in our DFT code, with a search for lower electronic states (4 atoms): 10 s on 8 vCPUs (AMD EPYC).", "ωB97M-V single point of a molecule in our DFT code, with a search for lower electronic states (4 atoms): 64 s on 8 vCPUs (AMD EPYC)."]}